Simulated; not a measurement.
{"formula": "ZrRhZnAl", "space_group": "F-43m", "property": "relaxed structure and formation energy", "method": {"name": "r²SCAN", "program": "dft", "known_error": "On alloys and other crystals with few anions or none in our tests, it missed measured formation enthalpies by 0.05 eV per atom and volumes by 1.5% on average. Its competing phases and elements may have used any of our builds. Put on one zero, their energies agreed within 0.13 meV per atom in nine of ten, but about one magnetic run in fifty ended in another state."}, "notes": ["A learned potential took the relaxation's first steps, and DFT finished it. No distortion of lower symmetry was looked for, except any that an order of spins or orbitals brings, so the crystal may be unstable against one.", "The hull is built from a list of measured and predicted phases of these elements, in the same method. Most of those were relaxed by a learned potential and then loosely by DFT, which in a few left the potential's cell as it was.", "In our tests the cohesive energies of 22 transition metals missed by 0.4 eV per atom on average, and a compound carries its elements' errors in proportion.", "Our list of phases has no other structure of this formula, so none was compared."], "caution": "Some of these results are doubtful; see the notes after them.", "structure": {"cell": {"a": 6.328}, "sites": [["Zr", "4a", 0, 0, 0], ["Rh", "4c", 0.25, 0.25, 0.25], ["Zn", "4d", 0.75, 0.75, 0.75], ["Al", "4b", 0.5, 0.5, 0.5]], "relaxed_in": "r²SCAN", "before_relaxation": {"source": "a calculated one from the Alexandria database", "space_group": "F-43m", "cell": {"a": 6.377}, "sites": [["Zr", "4a", 0, 0, 0], ["Rh", "4c", 0.25, 0.25, 0.25], ["Zn", "4d", 0.75, 0.75, 0.75], ["Al", "4b", 0.5, 0.5, 0.5]]}}, "values": {"formation_energy_eV_per_atom": -0.695, "energy_above_hull_meV_per_atom": 81, "cohesive_energy_eV_per_atom": 4.74, "band_gap_eV": 0.0, "states_at_fermi_level_per_eV_per_atom": 0.27, "unenhanced_sommerfeld_coefficient_mJ_per_K2_per_mol_of_atoms": 0.63, "density_g_per_cm3": 7.51, "volume_Å3_per_atom": 15.83, "magnetic_order": "none", "dimensions_of_bonding": 3, "is_polar": false, "nearest_neighbours_Å": {"Rh–Al": 2.74, "Zn–Al": 2.74, "Zr–Rh": 2.74}, "neighbours": {"Zr": "4 Rh at 2.74 Å, 4 Zn at 2.74 Å and 6 Al at 3.16 Å", "Rh": "4 Zr at 2.74 Å, 4 Al at 2.74 Å and 6 Zn at 3.16 Å", "Zn": "4 Al at 2.74 Å, 4 Zr at 2.74 Å and 6 Rh at 3.16 Å", "Al": "4 Rh at 2.74 Å, 4 Zn at 2.74 Å and 6 Zr at 3.16 Å"}, "lowest_mixture_of_other_formulas": [{"formula": "ZrZn2", "space_group": "Fd-3m", "share_of_atoms": 0.375, "formation_energy_eV_per_atom": -0.374, "structure_is_from": "the Materials Project"}, {"formula": "ZrRhAl", "space_group": "P-62m", "share_of_atoms": 0.375, "formation_energy_eV_per_atom": -0.918, "structure_is_by_analogy": true}, {"formula": "RhAl", "space_group": "Pm-3m", "share_of_atoms": 0.25, "formation_energy_eV_per_atom": -1.167, "structure_is_from": "the Materials Project"}], "energy_above_that_mixture_meV_per_atom": 81}, "notes_on_the_results": {"notes": ["The states at the Fermi level are averaged over about 0.1 eV. Its bands overlap so little that this average may be what gives it most of them, so they and the Sommerfeld coefficient are only rough.", "The formation energy is relative to ω-Zr (lower in r²SCAN than its usual form), fcc Rh, hcp Zn and fcc Al.", "No lower state came from starting with parallel spins.", "It has no gap, as the valence and conduction bands overlap, by at least 0.14 eV."]}, "run_times": {"relaxation_and_ground_state": ["The learned potential PET-MAD, first guess at the structure, which DFT may not use (4 atoms): 16 s on 4 vCPUs (AMD EPYC).", "r²SCAN single point, 4 runs (4 atoms): from 4 s (5×5×5 k-mesh, spin-polarised) to 6 s (8×8×8 k-mesh, spin-polarised, light settings) on 4 vCPUs (AMD EPYC), summing to 19 s.", "r²SCAN relaxation, 2 runs (4 atoms, 4 steps): 7 s (9×9×9 k-mesh) and 13 s (15×15×15 k-mesh) on 4 vCPUs (AMD EPYC).", "r²SCAN single point with band energies, 3 runs (4 atoms, 9×9×9 k-mesh): from 6 s (bands at 132 k-points) to 8 s (bands at 377 k-points) on 4 vCPUs, summing to 21 s.", "Together these used 5.1 vCPU-minutes."]}}